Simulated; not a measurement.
{"formula": "Nd[B(OH)4](SO4)·2H2O", "space_group": "P2_1/m", "property": "effective masses", "method": {"name": "r²SCAN+rVV10 without spin–orbit coupling or phonons, as the bare bands' conductivity masses, averaged over each edge's carriers at 300 K", "program": "Our DFT code and BoltzTraP2 26.3.1"}, "notes": ["A carrier's mass is the harmonic mean over directions.", "The distance to the next band is the least at one k-point, among the states within 0.1 eV of the edge.", "A density-of-states mass gives the effective density of states at 300 K, and can lie under the conductivity mass where a band isn't parabolic.", "Real 4f levels, which are left out, can lie within the gap, and then take the place of a band edge.", "Values are capped at 50 mₑ. A heavier mass is only rough, and the interpolation's noise can make it far too light.", "Coordinates of k are in the reciprocal axes of the conventional cell.", "The remaining notes are on the crystal's structure and ground state.", "Nd is calculated as trivalent, with its 4f electrons held in the core, so their moment and levels are left out. Its PAW file is pslibrary's, regenerated with an added f projector that was set by agreement with VASP.", "The gap in r²SCAN+rVV10 is usually too narrow, but the 4f levels that are left out, above all Pr's and Tb's, can really lie inside a wide gap, and make the real one narrower still."], "caution": "Some of these results are doubtful; see the notes after them.", "values": {"electron_mass_mₑ": 0.55, "electron_masses_by_direction_mₑ": {"along b": 0.51, "along c": 0.55, "normal to the bc plane": 0.58}, "electron_mass_within_layers_mₑ": 0.57, "electron_density_of_states_mass_mₑ": 0.54, "effective_density_of_conduction_states_at_300_K_per_cm3": 1e+19, "conduction_bottom_at": "Γ", "distance_to_the_next_conduction_band_eV": 0.53, "hole_mass_mₑ": 16, "hole_masses_by_direction_mₑ": {"along c": 7.9, "along b": 19, "normal to the bc plane": "over 50"}, "hole_mass_within_layers_mₑ": 14, "hole_density_of_states_mass_mₑ": 13, "effective_density_of_valence_states_at_300_K_per_cm3": 1.2e+21, "valence_top_at": "near k = (0.24, 0.01, 0.43)", "distance_to_the_next_valence_band_eV": 0.0}, "structure": {"cell": {"a": 6.231, "b": 9.301, "c": 6.742, "beta": 92.68}, "sites": [["Nd", "2e", 0.1816, 0.25, 0.2672], ["H", "2e", 0.725, 0.25, 0.9575], ["H", "2e", 0.764, 0.25, 0.5447], ["H", "4f", 0.031, 0.0497, 0.721], ["H", "4f", 0.121, 0.5663, 0.1024], ["H", "4f", 0.415, 0.54, 0.6969], ["B", "2e", 0.6766, 0.25, 0.2498], ["S", "2e", 0.3336, 0.25, 0.7234], ["O", "2e", 0.2287, 0.25, 0.9137], ["O", "2e", 0.5676, 0.25, 0.748], ["O", "2e", 0.8169, 0.25, 0.0794], ["O", "2e", 0.8334, 0.25, 0.4186], ["O", "4f", 0.0906, 0.5059, 0.2148], ["O", "4f", 0.2583, 0.1222, 0.6039], ["O", "4f", 0.4735, 0.6283, 0.7536]], "relaxed_in": "r²SCAN+rVV10", "starting_structure": "a calculated one from the Open Quantum Materials Database"}, "ground_state": {"method": "r²SCAN+rVV10", "program": "our DFT code", "energy_above_hull_meV_per_atom": 4, "magnetic_order_without_4f_moments": "none"}, "notes_on_the_results": {"notes": ["Holes, whose edge lies at a point near k = (0.24, 0.01, 0.43): 7.93 mₑ along c, 18.6 along b and 84 normal to the bc plane, with a harmonic mean of 15.6. Within the layers the mass runs from 7.93 mₑ along c to 84 normal to the bc plane, with a harmonic mean of 14.5, or 13.7 with the heavier counted as 50. Their density-of-states mass, with all bands and valleys, is 13.3 mₑ. At the edge's own wavevector, the next band lies 0.07 eV lower. Among the states within 0.1 eV of the edge, that vertical distance falls to zero."], "on_the_method": {"known_error": "We have no test on bands as narrow as its holes', whose masses depend strongly on the functional, and whose real carriers often hop as small polarons."}}, "run_times": {"this_property": ["Our DFT code, r²SCAN+rVV10 single point with band energies, 6 runs (42 atoms, 24 k-points): from 12 s (bands at 1 k-point) to 89 s (bands at 320 k-points) on 16 vCPUs, summing to 3.5 min.", "BoltzTraP2, band interpolation and Boltzmann transport (42 atoms, 6 bands, 319 irreducible k-points): 4 s on 4 vCPUs (Intel Xeon).", "Together these used 57 vCPU-minutes."]}}